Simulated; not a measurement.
{"formula": "Ca2Ga5Ge", "space_group": "Cmcm", "property": "orbital make-up of the electronic states", "method": {"name": "r²SCAN, with Löwdin's projections of the states", "program": "our DFT code", "known_error": "In our tests on 61 crystals, our DFT code and VASP agreed within 0.05 eV on a centre and 1 point on a share nine times in ten, but another choice of orbitals often changes a share by 10 to 60% of itself, and typically moves a centre by 0.1 eV, or by 0.3 for an early metal's d and 0.7 for a metal's p."}, "notes": ["Our DFT code projects the states on free atoms' orbitals, made orthogonal by Löwdin's method, and our own script averages over energy, so counts and shares are approximate.", "A shell's centre is the mean energy of the middle 80% of its filled states, over all its element's atoms, and its marks are the means around their 10% and 90% points. Its count includes its share of the bonds, so a formally empty shell has one too.", "Energies are from the Fermi level, and states are counted down to −17 eV. A shell may have gaps between its marks, so its centre is a mean and needn't be a level. Weight in a distant band can pull a mark far out, and the centre too.", "Densities of states are of both spins, and are converged to about 5%, except beside narrow peaks and in dips. Those at the Fermi level are averaged over about 0.1 eV, so beside a steep edge they take in its tail.", "The rest of the states lies in shells that aren't named, such as most elements' outer s, or in no orbital, as between the atoms. Most metals' empty p shells aren't projected on, so their neighbours' counts and shares take in part of that weight.", "The empty d shell of Ca is projected on for the shares, and not for the counts.", "The d shell of Ca is wide enough to take in part of the neighbours' states, so its weight at the Fermi level can be too high."], "values": {"filled_shells": {"Ga 4s": {"electrons_per_atom": 1.1, "centre_eV": -6.88, "lower_mark_eV": -10.3, "upper_mark_eV": -2.4}, "Ga 4p": {"electrons_per_atom": 2.3, "centre_eV": -3.64, "lower_mark_eV": -8.6, "upper_mark_eV": -0.9}, "Ge 4s": {"electrons_per_atom": 1.3, "centre_eV": -8.97, "lower_mark_eV": -10.6, "upper_mark_eV": -3.9}, "Ge 4p": {"electrons_per_atom": 3.4, "centre_eV": -2.91, "lower_mark_eV": -6.6, "upper_mark_eV": -0.9}}, "states_at_the_fermi_level_per_eV_per_atom": 0.27, "mean_states_per_eV_per_atom_in_ranges_from_the_fermi_level": {"−1.5 to 0 eV": 0.3, "−0.3 to 0 eV": 0.25, "0 to 0.3 eV": 0.26, "0 to 1.5 eV": 0.35}, "shares_at_the_fermi_level_percent": {"Ga 4p": 49, "Ca 3d": 23, "Ga 4s": 13, "Ge 4p": 10, "Ge 4s": 2, "the rest": 4}, "states_at_the_fermi_level_per_eV_per_atom_of_its_element": {"Ca 3d": 0.24, "Ga 4s": 0.053, "Ga 4p": 0.21, "Ge 4s": 0.045, "Ge 4p": 0.21}}, "structure": {"cell": {"a": 4.388, "b": 17.508, "c": 8.641}, "sites": [["Ca", "4a", 0, 0, 0], ["Ca", "4c", 0, 0.1966, 0.25], ["Ga", "4c", 0, 0.4258, 0.25], ["Ga", "8f", 0, 0.1906, 0.6047], ["Ga", "8f", 0, 0.3553, 0.5068], ["Ge", "4c", 0, 0.5672, 0.25]], "relaxed_in": "r²SCAN", "starting_structure": "a calculated one from the Alexandria database"}, "ground_state": {"method": "r²SCAN", "program": "our DFT code", "energy_above_hull_meV_per_atom": 41, "magnetic_order": "none"}, "notes_on_the_results": {"notes": ["Within 1.5 eV of the Fermi level the density of states, per eV and atom and averaged over about 0.1 eV, is highest (0.50) at the upper end of that range. Within 1.5 eV of the Fermi level it is lowest (0.22) at −0.30 eV."]}, "run_times": {"this_property": ["Our DFT code, r²SCAN single point with density of states, 2 runs (16 atoms, 256 k-points, 2,048-point k-mesh for the density of states): 69 to 95 s each on 16 vCPUs (AMD EPYC).", "Of these, the runs added for the analysis of the shells (methods run: r²SCAN) used 18 vCPU-minutes.", "Of these, the runs added for the analysis of the Fermi level (methods run: r²SCAN) used 25 vCPU-minutes.", "A calculation may also rest on runs that weren't added for it."]}}